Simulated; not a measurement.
{"series": "The resistance that guests add to the Σ5 (210)[001] symmetric tilt boundary of NiAl (CsCl type)", "what_changes": "the guest", "about": "These values are gathered from the members' own records, and the series may have further members that aren't given here. A pair of members is compared in the methods that have both. The methods disagree on it if two put it in opposite orders, each by more than any stated margin, and it's otherwise too close to tell if one is within that margin. Signs are counted likewise. A percentage is null where the mean size is within the margin. Agreement between methods doesn't show that they're right.", "quantities": [{"quantity": "the added specific resistance at 1.36 guests per nm², in fΩ m²", "methods_and_checks": [{"for": ["Al in place of Ni", "B as an interstitial", "C as an interstitial", "Cl in place of Al", "Cl in place of Ni", "Cu in place of Al", "Cu in place of Ni", "F as an interstitial", "H as an interstitial", "N as an interstitial", "Ni in place of Al", "O as an interstitial", "P in place of Al", "P in place of Ni", "Ru in place of Al", "S in place of Al", "S in place of Ni", "Si in place of Al", "Si in place of Ni", "Ti in place of Al", "Ti in place of Ni", "W in place of Al", "W in place of Ni"], "about": "Landauer transmission from plane-wave DFT, in r²SCAN, PBEsol and LAK (the meta-GGA of Lebeda, Aschebrock and Kümmel), across one flat, ordered boundary that r²SCAN relaxed from potentials' proposals. The resistance leaves out the perfect crystals' ballistic one. We found no usable measurement of what a known amount of an impurity adds to a boundary's resistance. On elemental metals' clean boundaries this method missed its lab check, as in earlier studies, since real polycrystals resisted up to several times as much. The guests are an ordered array, relaxed from the lowest site that a dilute search found."}, {"for": ["Co in place of Al", "Co in place of Ni", "Mn in place of Al", "Mn in place of Ni"], "about": "The resistance leaves out the perfect crystals' ballistic one. We found no usable measurement of what a known amount of an impurity adds to a boundary's resistance. On elemental metals' clean boundaries this method missed its lab check, as in earlier studies, since real polycrystals resisted up to several times as much. The guests are an ordered array, relaxed from the lowest site that a dilute search found."}], "members": [{"member": "Al in place of Ni", "note": "The clean boundary has 0.817 fΩ m² in r²SCAN. In r²SCAN and PBEsol and LAK this cell or the clean one lacks the second, refined self-consistent run, so their difference is less sure.", "r²SCAN": 0.072, "PBEsol": 0.066, "LAK": 0.075}, {"member": "B as an interstitial", "note": "The clean boundary has 0.817 fΩ m² in r²SCAN. In r²SCAN and PBEsol and LAK this cell or the clean one lacks the second, refined self-consistent run, so their difference is less sure.", "r²SCAN": 0.001, "PBEsol": 0.0, "LAK": 0.004}, {"member": "C as an interstitial", "note": "The clean boundary has 0.817 fΩ m² in r²SCAN. In r²SCAN and PBEsol and LAK this cell or the clean one lacks the second, refined self-consistent run, so their difference is less sure.", "r²SCAN": -0.055, "PBEsol": -0.047, "LAK": -0.06}, {"member": "Cl in place of Al", "note": "The clean boundary has 0.817 fΩ m² in r²SCAN. In r²SCAN and PBEsol and LAK this cell or the clean one lacks the second, refined self-consistent run, so their difference is less sure.", "r²SCAN": 0.095, "PBEsol": 0.091, "LAK": 0.102}, {"member": "Cl in place of Ni", "note": "The clean boundary has 0.817 fΩ m² in r²SCAN. In r²SCAN and PBEsol and LAK this cell or the clean one lacks the second, refined self-consistent run, so their difference is less sure.", "r²SCAN": 0.116, "PBEsol": 0.103, "LAK": 0.127}, {"member": "Co in place of Al", "r²SCAN": 0.071, "PBEsol": 0.109, "LDA": 0.098}, {"member": "Co in place of Ni", "r²SCAN": 0.083, "PBEsol": 0.068, "LDA": 0.065}, {"member": "Cu in place of Al", "note": "The clean boundary has 0.817 fΩ m² in r²SCAN. In r²SCAN and PBEsol and LAK this cell or the clean one lacks the second, refined self-consistent run, so their difference is less sure.", "r²SCAN": 0.039, "PBEsol": 0.04, "LAK": 0.045}, {"member": "Cu in place of Ni", "note": "The clean boundary has 0.817 fΩ m² in r²SCAN. In r²SCAN and PBEsol and LAK this cell or the clean one lacks the second, refined self-consistent run, so their difference is less sure.", "r²SCAN": 0.027, "PBEsol": 0.024, "LAK": 0.031}, {"member": "F as an interstitial", "note": "The clean boundary has 0.817 fΩ m² in r²SCAN. In r²SCAN and PBEsol and LAK this cell or the clean one lacks the second, refined self-consistent run, so their difference is less sure.", "r²SCAN": 0.143, "PBEsol": 0.133, "LAK": 0.151}, {"member": "H as an interstitial", "note": "The clean boundary has 0.817 fΩ m² in r²SCAN. In r²SCAN and PBEsol and LAK this cell or the clean one lacks the second, refined self-consistent run, so their difference is less sure.", "r²SCAN": 0.019, "PBEsol": 0.017, "LAK": 0.02}, {"member": "Mn in place of Al", "r²SCAN": 0.044, "PBEsol": 0.052, "LDA": 0.053}, {"member": "Mn in place of Ni", "r²SCAN": 0.138, "PBEsol": 0.141, "LDA": 0.142}, {"member": "N as an interstitial", "note": "The clean boundary has 0.817 fΩ m² in r²SCAN. In r²SCAN and PBEsol and LAK this cell or the clean one lacks the second, refined self-consistent run, so their difference is less sure.", "r²SCAN": 0.101, "PBEsol": 0.091, "LAK": 0.117}, {"member": "Ni in place of Al", "note": "The clean boundary has 0.817 fΩ m² in r²SCAN. In r²SCAN and PBEsol and LAK this cell or the clean one lacks the second, refined self-consistent run, so their difference is less sure.", "r²SCAN": 0.054, "PBEsol": 0.058, "LAK": 0.055}, {"member": "O as an interstitial", "note": "The clean boundary has 0.817 fΩ m² in r²SCAN. In r²SCAN and PBEsol and LAK this cell or the clean one lacks the second, refined self-consistent run, so their difference is less sure.", "r²SCAN": 0.072, "PBEsol": 0.068, "LAK": 0.077}, {"member": "P in place of Al", "note": "The clean boundary has 0.817 fΩ m² in r²SCAN. In r²SCAN and PBEsol and LAK this cell or the clean one lacks the second, refined self-consistent run, so their difference is less sure.", "r²SCAN": 0.019, "PBEsol": 0.019, "LAK": 0.02}, {"member": "P in place of Ni", "note": "The clean boundary has 0.817 fΩ m² in r²SCAN. In r²SCAN and PBEsol and LAK this cell or the clean one lacks the second, refined self-consistent run, so their difference is less sure.", "r²SCAN": 0.209, "PBEsol": 0.197, "LAK": 0.218}, {"member": "Ru in place of Al", "note": "The clean boundary has 0.817 fΩ m² in r²SCAN. In r²SCAN and PBEsol and LAK this cell or the clean one lacks the second, refined self-consistent run, so their difference is less sure.", "r²SCAN": 0.146, "PBEsol": 0.141, "LAK": 0.16}, {"member": "S in place of Al", "note": "The clean boundary has 0.817 fΩ m² in r²SCAN. In r²SCAN and PBEsol and LAK this cell or the clean one lacks the second, refined self-consistent run, so their difference is less sure.", "r²SCAN": -0.008, "PBEsol": -0.002, "LAK": -0.011}, {"member": "S in place of Ni", "note": "The clean boundary has 0.817 fΩ m² in r²SCAN. In r²SCAN and PBEsol and LAK this cell or the clean one lacks the second, refined self-consistent run, so their difference is less sure.", "r²SCAN": 0.24, "PBEsol": 0.222, "LAK": 0.258}, {"member": "Si in place of Al", "note": "The clean boundary has 0.817 fΩ m² in r²SCAN. In r²SCAN and PBEsol and LAK this cell or the clean one lacks the second, refined self-consistent run, so their difference is less sure.", "r²SCAN": 0.033, "PBEsol": 0.03, "LAK": 0.035}, {"member": "Si in place of Ni", "note": "The clean boundary has 0.817 fΩ m² in r²SCAN. In r²SCAN and PBEsol and LAK this cell or the clean one lacks the second, refined self-consistent run, so their difference is less sure.", "r²SCAN": 0.075, "PBEsol": 0.069, "LAK": 0.078}, {"member": "Ti in place of Al", "note": "The clean boundary has 0.817 fΩ m² in r²SCAN. In r²SCAN and PBEsol and LAK this cell or the clean one lacks the second, refined self-consistent run, so their difference is less sure.", "r²SCAN": 0.089, "PBEsol": 0.084, "LAK": 0.102}, {"member": "Ti in place of Ni", "note": "The clean boundary has 0.817 fΩ m² in r²SCAN. In r²SCAN and PBEsol and LAK this cell or the clean one lacks the second, refined self-consistent run, so their difference is less sure.", "r²SCAN": 0.349, "PBEsol": 0.336, "LAK": 0.363}, {"member": "W in place of Al", "note": "The clean boundary has 0.817 fΩ m² in r²SCAN. In r²SCAN and PBEsol and LAK this cell or the clean one lacks the second, refined self-consistent run, so their difference is less sure.", "r²SCAN": 0.219, "PBEsol": 0.212, "LAK": 0.231}, {"member": "W in place of Ni", "note": "The clean boundary has 0.817 fΩ m² in r²SCAN. In r²SCAN and PBEsol and LAK this cell or the clean one lacks the second, refined self-consistent run, so their difference is less sure.", "r²SCAN": 0.224, "PBEsol": 0.221, "LAK": 0.239}], "agreement": {"margin": 0.025, "PBEsol against r²SCAN": {"on_each_member's_sign": {"agree": 22, "disagree": 0, "too_close_to_tell": 5}, "on_each_pair's_order": {"agree": 275, "disagree": 0, "too_close_to_tell": 76}, "mean_difference": -0.00267, "mean_absolute_difference_as_percent_of_the_mean_size": 7.6, "mean_absolute_difference_in_changes_between_members_as_percent_of_their_mean_size": 10.6}, "LAK against r²SCAN": {"on_each_member's_sign": {"agree": 19, "disagree": 0, "too_close_to_tell": 4}, "on_each_pair's_order": {"agree": 212, "disagree": 0, "too_close_to_tell": 41}, "mean_difference": 0.00687, "mean_absolute_difference_as_percent_of_the_mean_size": 7.2, "mean_absolute_difference_in_changes_between_members_as_percent_of_their_mean_size": 6.9}, "LDA against r²SCAN": {"on_each_member's_sign": {"agree": 4, "disagree": 0}, "on_each_pair's_order": {"agree": 4, "disagree": 0, "too_close_to_tell": 2}, "mean_difference": 0.0055, "mean_absolute_difference_as_percent_of_the_mean_size": 17.3, "mean_absolute_difference_in_changes_between_members_as_percent_of_their_mean_size": 47.6}}}, {"quantity": "the added specific resistance at 2.73 guests per nm², in fΩ m²", "methods_and_checks": [{"for": ["Al in place of Ni", "B as an interstitial", "C as an interstitial", "Cl in place of Al", "Cl in place of Ni", "Cu in place of Al", "Cu in place of Ni", "F as an interstitial", "H as an interstitial", "N as an interstitial", "Ni in place of Al", "O as an interstitial", "P in place of Al", "P in place of Ni", "Ru in place of Al", "S in place of Al", "S in place of Ni", "Si in place of Al", "Si in place of Ni", "Ti in place of Al", "Ti in place of Ni", "W in place of Al", "W in place of Ni"], "about": "Landauer transmission from plane-wave DFT, in r²SCAN, PBEsol and LAK (the meta-GGA of Lebeda, Aschebrock and Kümmel), across one flat, ordered boundary that r²SCAN relaxed from potentials' proposals. The resistance leaves out the perfect crystals' ballistic one. We found no usable measurement of what a known amount of an impurity adds to a boundary's resistance. On elemental metals' clean boundaries this method missed its lab check, as in earlier studies, since real polycrystals resisted up to several times as much. The guests are an ordered array, relaxed from the lowest site that a dilute search found."}, {"for": ["Co in place of Al", "Co in place of Ni", "Mn in place of Al", "Mn in place of Ni"], "about": "The resistance leaves out the perfect crystals' ballistic one. We found no usable measurement of what a known amount of an impurity adds to a boundary's resistance. On elemental metals' clean boundaries this method missed its lab check, as in earlier studies, since real polycrystals resisted up to several times as much. The guests are an ordered array, relaxed from the lowest site that a dilute search found."}], "members": [{"member": "Al in place of Ni", "note": "The clean boundary has 0.817 fΩ m² in r²SCAN. In r²SCAN and PBEsol and LAK this cell or the clean one lacks the second, refined self-consistent run, so their difference is less sure.", "r²SCAN": 0.165, "PBEsol": 0.153, "LAK": 0.168}, {"member": "B as an interstitial", "note": "The clean boundary has 0.817 fΩ m² in r²SCAN. In r²SCAN and PBEsol and LAK this cell or the clean one lacks the second, refined self-consistent run, so their difference is less sure.", "r²SCAN": 0.078, "PBEsol": 0.077, "LAK": 0.082}, {"member": "C as an interstitial", "note": "The clean boundary has 0.817 fΩ m² in r²SCAN. In r²SCAN and PBEsol and LAK this cell or the clean one lacks the second, refined self-consistent run, so their difference is less sure.", "r²SCAN": -0.033, "PBEsol": -0.019, "LAK": -0.038}, {"member": "Cl in place of Al", "note": "The clean boundary has 0.817 fΩ m² in r²SCAN. In r²SCAN and PBEsol and LAK this cell or the clean one lacks the second, refined self-consistent run, so their difference is less sure.", "r²SCAN": 0.133, "PBEsol": 0.134, "LAK": 0.143}, {"member": "Cl in place of Ni", "note": "The clean boundary has 0.817 fΩ m² in r²SCAN. From its start at the searched site the grains slid by 0.7 Å, and neighbours' distances changed by up to 1.1 Å. So the boundary has changed its form, and the added resistance includes that. In r²SCAN and PBEsol and LAK this cell or the clean one lacks the second, refined self-consistent run, so their difference is less sure.", "r²SCAN": 0.458, "PBEsol": 0.406, "LAK": 0.498}, {"member": "Co in place of Al", "r²SCAN": 0.218, "PBEsol": 0.255, "LDA": 0.214}, {"member": "Co in place of Ni", "r²SCAN": 0.197, "PBEsol": 0.132, "LDA": 0.125}, {"member": "Cu in place of Al", "note": "The clean boundary has 0.817 fΩ m² in r²SCAN. In r²SCAN and PBEsol and LAK this cell or the clean one lacks the second, refined self-consistent run, so their difference is less sure.", "r²SCAN": 0.1, "PBEsol": 0.108, "LAK": 0.101}, {"member": "Cu in place of Ni", "note": "The clean boundary has 0.817 fΩ m² in r²SCAN. In r²SCAN and PBEsol and LAK this cell or the clean one lacks the second, refined self-consistent run, so their difference is less sure.", "r²SCAN": 0.047, "PBEsol": 0.042, "LAK": 0.052}, {"member": "F as an interstitial", "note": "The clean boundary has 0.817 fΩ m² in r²SCAN. From its start at the searched site the grains slid by 1.4 Å, and neighbours' distances changed by up to 1.3 Å. So the boundary has changed its form, and the added resistance includes that. In r²SCAN and PBEsol and LAK this cell or the clean one lacks the second, refined self-consistent run, so their difference is less sure.", "r²SCAN": 0.39, "PBEsol": 0.363, "LAK": 0.422}, {"member": "H as an interstitial", "note": "The clean boundary has 0.817 fΩ m² in r²SCAN. In r²SCAN and PBEsol and LAK this cell or the clean one lacks the second, refined self-consistent run, so their difference is less sure.", "r²SCAN": 0.043, "PBEsol": 0.042, "LAK": 0.046}, {"member": "Mn in place of Al", "r²SCAN": 0.112, "PBEsol": 0.139, "LDA": 0.148}, {"member": "Mn in place of Ni", "r²SCAN": 0.315, "PBEsol": 0.276, "LDA": 0.258}, {"member": "N as an interstitial", "note": "The clean boundary has 0.817 fΩ m² in r²SCAN. In r²SCAN and PBEsol and LAK this cell or the clean one lacks the second, refined self-consistent run, so their difference is less sure.", "r²SCAN": 0.21, "PBEsol": 0.188, "LAK": 0.244}, {"member": "Ni in place of Al", "note": "The clean boundary has 0.817 fΩ m² in r²SCAN. In r²SCAN and PBEsol and LAK this cell or the clean one lacks the second, refined self-consistent run, so their difference is less sure.", "r²SCAN": 0.172, "PBEsol": 0.179, "LAK": 0.181}, {"member": "O as an interstitial", "note": "The clean boundary has 0.817 fΩ m² in r²SCAN. In r²SCAN and PBEsol and LAK this cell or the clean one lacks the second, refined self-consistent run, so their difference is less sure.", "r²SCAN": 0.128, "PBEsol": 0.112, "LAK": 0.153}, {"member": "P in place of Al", "note": "The clean boundary has 0.817 fΩ m² in r²SCAN. In r²SCAN and PBEsol and LAK this cell or the clean one lacks the second, refined self-consistent run, so their difference is less sure.", "r²SCAN": 0.03, "PBEsol": 0.033, "LAK": 0.036}, {"member": "P in place of Ni", "note": "The clean boundary has 0.817 fΩ m² in r²SCAN. In r²SCAN and PBEsol and LAK this cell or the clean one lacks the second, refined self-consistent run, so their difference is less sure.", "r²SCAN": 0.383, "PBEsol": 0.361, "LAK": 0.404}, {"member": "Ru in place of Al", "note": "The clean boundary has 0.817 fΩ m² in r²SCAN. In r²SCAN and PBEsol and LAK this cell or the clean one lacks the second, refined self-consistent run, so their difference is less sure.", "r²SCAN": 0.164, "PBEsol": 0.162, "LAK": 0.181}, {"member": "S in place of Al", "note": "The clean boundary has 0.817 fΩ m² in r²SCAN. In r²SCAN and PBEsol and LAK this cell or the clean one lacks the second, refined self-consistent run, so their difference is less sure.", "r²SCAN": 0.039, "PBEsol": 0.043, "LAK": 0.037}, {"member": "S in place of Ni", "note": "The clean boundary has 0.817 fΩ m² in r²SCAN. From its start at the searched site the grains slid by 0.7 Å, and neighbours' distances changed by up to 0.7 Å. So the boundary has changed its form, and the added resistance includes that. In r²SCAN and PBEsol and LAK this cell or the clean one lacks the second, refined self-consistent run, so their difference is less sure.", "r²SCAN": 0.376, "PBEsol": 0.341, "LAK": 0.401}, {"member": "Si in place of Al", "note": "The clean boundary has 0.817 fΩ m² in r²SCAN. In r²SCAN and PBEsol and LAK this cell or the clean one lacks the second, refined self-consistent run, so their difference is less sure.", "r²SCAN": 0.06, "PBEsol": 0.055, "LAK": 0.061}, {"member": "Si in place of Ni", "note": "The clean boundary has 0.817 fΩ m² in r²SCAN. In r²SCAN and PBEsol and LAK this cell or the clean one lacks the second, refined self-consistent run, so their difference is less sure.", "r²SCAN": 0.202, "PBEsol": 0.184, "LAK": 0.216}, {"member": "Ti in place of Al", "note": "The clean boundary has 0.817 fΩ m² in r²SCAN. In r²SCAN and PBEsol and LAK this cell or the clean one lacks the second, refined self-consistent run, so their difference is less sure.", "r²SCAN": 0.178, "PBEsol": 0.189, "LAK": 0.183}, {"member": "Ti in place of Ni", "note": "The clean boundary has 0.817 fΩ m² in r²SCAN. In r²SCAN and PBEsol and LAK this cell or the clean one lacks the second, refined self-consistent run, so their difference is less sure.", "r²SCAN": 0.607, "PBEsol": 0.587, "LAK": 0.637}, {"member": "W in place of Al", "note": "The clean boundary has 0.817 fΩ m² in r²SCAN. In r²SCAN and PBEsol and LAK this cell or the clean one lacks the second, refined self-consistent run, so their difference is less sure.", "r²SCAN": 0.448, "PBEsol": 0.434, "LAK": 0.468}, {"member": "W in place of Ni", "note": "The clean boundary has 0.817 fΩ m² in r²SCAN. From its start at the searched site the grains slid by 0.1 Å, and neighbours' distances changed by up to 1.0 Å. So the boundary has changed its form, and the added resistance includes that. In r²SCAN and PBEsol and LAK this cell or the clean one lacks the second, refined self-consistent run, so their difference is less sure.", "r²SCAN": 0.426, "PBEsol": 0.424, "LAK": 0.437}], "agreement": {"margin": 0.025, "PBEsol against r²SCAN": {"on_each_member's_sign": {"agree": 26, "disagree": 0, "too_close_to_tell": 1}, "on_each_pair's_order": {"agree": 299, "disagree": 1, "too_close_to_tell": 51}, "mean_difference": -0.00911, "mean_absolute_difference_as_percent_of_the_mean_size": 8.2, "mean_absolute_difference_in_changes_between_members_as_percent_of_their_mean_size": 13.8}, "LAK against r²SCAN": {"on_each_member's_sign": {"agree": 23, "disagree": 0}, "on_each_pair's_order": {"agree": 224, "disagree": 0, "too_close_to_tell": 29}, "mean_difference": 0.0134, "mean_absolute_difference_as_percent_of_the_mean_size": 6.6, "mean_absolute_difference_in_changes_between_members_as_percent_of_their_mean_size": 7.5}, "LDA against r²SCAN": {"on_each_member's_sign": {"agree": 4, "disagree": 0}, "on_each_pair's_order": {"agree": 4, "disagree": 0, "too_close_to_tell": 2}, "mean_difference": -0.0243, "mean_absolute_difference_as_percent_of_the_mean_size": 20.1, "mean_absolute_difference_in_changes_between_members_as_percent_of_their_mean_size": 59.8}}}, {"quantity": "the added specific resistance at 5.45 guests per nm², in fΩ m²", "methods_and_checks": [{"for": ["Al in place of Ni", "B as an interstitial", "C as an interstitial", "Cl in place of Al", "Cl in place of Ni", "Cu in place of Al", "Cu in place of Ni", "F as an interstitial", "H as an interstitial", "N as an interstitial", "Ni in place of Al", "O as an interstitial", "P in place of Al", "P in place of Ni", "Ru in place of Al", "S in place of Al", "S in place of Ni", "Si in place of Al", "Si in place of Ni", "Ti in place of Al", "Ti in place of Ni", "W in place of Al", "W in place of Ni"], "about": "Landauer transmission from plane-wave DFT, in r²SCAN, PBEsol and LAK (the meta-GGA of Lebeda, Aschebrock and Kümmel), across one flat, ordered boundary that r²SCAN relaxed from potentials' proposals. The resistance leaves out the perfect crystals' ballistic one. We found no usable measurement of what a known amount of an impurity adds to a boundary's resistance. On elemental metals' clean boundaries this method missed its lab check, as in earlier studies, since real polycrystals resisted up to several times as much. The guests are an ordered array, relaxed from the lowest site that a dilute search found."}, {"for": ["Co in place of Al", "Co in place of Ni", "Mn in place of Al", "Mn in place of Ni"], "about": "The resistance leaves out the perfect crystals' ballistic one. We found no usable measurement of what a known amount of an impurity adds to a boundary's resistance. On elemental metals' clean boundaries this method missed its lab check, as in earlier studies, since real polycrystals resisted up to several times as much. The guests are an ordered array, relaxed from the lowest site that a dilute search found."}], "members": [{"member": "Al in place of Ni", "note": "The clean boundary has 0.817 fΩ m² in r²SCAN. From its start at the searched site the grains slid by 0.6 Å, and neighbours' distances changed by up to 0.6 Å. So the boundary has changed its form, and the added resistance includes that. In r²SCAN and PBEsol and LAK this cell or the clean one lacks the second, refined self-consistent run, so their difference is less sure.", "r²SCAN": 0.267, "PBEsol": 0.241, "LAK": 0.269}, {"member": "B as an interstitial", "note": "The clean boundary has 0.817 fΩ m² in r²SCAN. From its start at the searched site the grains slid by 0.6 Å, and neighbours' distances changed by up to 0.3 Å. So the boundary has changed its form, and the added resistance includes that. In r²SCAN and PBEsol and LAK this cell or the clean one lacks the second, refined self-consistent run, so their difference is less sure.", "r²SCAN": 0.196, "PBEsol": 0.194, "LAK": 0.205}, {"member": "C as an interstitial", "note": "The clean boundary has 0.817 fΩ m² in r²SCAN. From its start at the searched site the grains slid by 0.5 Å, and neighbours' distances changed by up to 0.3 Å. So the boundary has changed its form, and the added resistance includes that. In r²SCAN and PBEsol and LAK this cell or the clean one lacks the second, refined self-consistent run, so their difference is less sure.", "r²SCAN": 0.127, "PBEsol": 0.142, "LAK": 0.125}, {"member": "Cl in place of Al", "note": "The clean boundary has 0.817 fΩ m² in r²SCAN. In r²SCAN and PBEsol and LAK this cell or the clean one lacks the second, refined self-consistent run, so their difference is less sure.", "r²SCAN": 0.628, "PBEsol": 0.527, "LAK": 0.672}, {"member": "Cl in place of Ni", "note": "The clean boundary has 0.817 fΩ m² in r²SCAN. From its start at the searched site the grains slid by 0.9 Å, and neighbours' distances changed by up to 1.2 Å. So the boundary has changed its form, and the added resistance includes that. In r²SCAN and PBEsol and LAK this cell or the clean one lacks the second, refined self-consistent run, so their difference is less sure.", "r²SCAN": 1.2, "PBEsol": 1.09, "LAK": 1.28}, {"member": "Co in place of Al", "r²SCAN": 0.402, "PBEsol": 0.418, "LDA": 0.421}, {"member": "Co in place of Ni", "r²SCAN": 0.35, "PBEsol": 0.236, "LDA": 0.215}, {"member": "Cu in place of Al", "note": "The clean boundary has 0.817 fΩ m² in r²SCAN. In r²SCAN and PBEsol and LAK this cell or the clean one lacks the second, refined self-consistent run, so their difference is less sure.", "r²SCAN": 0.15, "PBEsol": 0.159, "LAK": 0.159}, {"member": "Cu in place of Ni", "note": "The clean boundary has 0.817 fΩ m² in r²SCAN. In r²SCAN and PBEsol and LAK this cell or the clean one lacks the second, refined self-consistent run, so their difference is less sure.", "r²SCAN": 0.091, "PBEsol": 0.085, "LAK": 0.097}, {"member": "F as an interstitial", "note": "The clean boundary has 0.817 fΩ m² in r²SCAN. From its start at the searched site the grains slid by 1.7 Å, and neighbours' distances changed by up to 1.2 Å. So the boundary has changed its form, and the added resistance includes that. In r²SCAN and PBEsol and LAK this cell or the clean one lacks the second, refined self-consistent run, so their difference is less sure.", "r²SCAN": 0.928, "PBEsol": 0.895, "LAK": 0.961}, {"member": "H as an interstitial", "note": "The clean boundary has 0.817 fΩ m² in r²SCAN. In r²SCAN and PBEsol and LAK this cell or the clean one lacks the second, refined self-consistent run, so their difference is less sure.", "r²SCAN": 0.126, "PBEsol": 0.117, "LAK": 0.132}, {"member": "Mn in place of Al", "r²SCAN": 0.272, "PBEsol": 0.246, "LDA": 0.255}, {"member": "Mn in place of Ni", "r²SCAN": 0.172, "PBEsol": 0.091, "LDA": 0.106}, {"member": "N as an interstitial", "note": "The clean boundary has 0.817 fΩ m² in r²SCAN. From its start at the searched site the grains slid by 0.5 Å, and neighbours' distances changed by up to 0.3 Å. So the boundary has changed its form, and the added resistance includes that. In r²SCAN and PBEsol and LAK this cell or the clean one lacks the second, refined self-consistent run, so their difference is less sure.", "r²SCAN": 0.984, "PBEsol": 0.921, "LAK": 1.06}, {"member": "Ni in place of Al", "note": "The clean boundary has 0.817 fΩ m² in r²SCAN. In r²SCAN and PBEsol and LAK this cell or the clean one lacks the second, refined self-consistent run, so their difference is less sure.", "r²SCAN": 0.261, "PBEsol": 0.258, "LAK": 0.284}, {"member": "O as an interstitial", "note": "The clean boundary has 0.817 fΩ m² in r²SCAN. From its start at the searched site the grains slid by 0.1 Å, and neighbours' distances changed by up to 0.9 Å. So the boundary has changed its form, and the added resistance includes that. In r²SCAN and PBEsol and LAK this cell or the clean one lacks the second, refined self-consistent run, so their difference is less sure.", "r²SCAN": 0.676, "PBEsol": 0.625, "LAK": 0.746}, {"member": "P in place of Al", "note": "The clean boundary has 0.817 fΩ m² in r²SCAN. In r²SCAN and PBEsol and LAK this cell or the clean one lacks the second, refined self-consistent run, so their difference is less sure.", "r²SCAN": 0.151, "PBEsol": 0.144, "LAK": 0.168}, {"member": "P in place of Ni", "note": "The clean boundary has 0.817 fΩ m² in r²SCAN. From its start at the searched site the grains slid by 1.4 Å, and neighbours' distances changed by up to 1.2 Å. So the boundary has changed its form, and the added resistance includes that. In r²SCAN and PBEsol and LAK this cell or the clean one lacks the second, refined self-consistent run, so their difference is less sure.", "r²SCAN": 0.83, "PBEsol": 0.717, "LAK": 0.919}, {"member": "Ru in place of Al", "note": "The clean boundary has 0.817 fΩ m² in r²SCAN. In r²SCAN and PBEsol and LAK this cell or the clean one lacks the second, refined self-consistent run, so their difference is less sure.", "r²SCAN": 0.508, "PBEsol": 0.505, "LAK": 0.532}, {"member": "S in place of Al", "note": "The clean boundary has 0.817 fΩ m² in r²SCAN. In r²SCAN and PBEsol and LAK this cell or the clean one lacks the second, refined self-consistent run, so their difference is less sure.", "r²SCAN": 0.169, "PBEsol": 0.151, "LAK": 0.176}, {"member": "S in place of Ni", "note": "The clean boundary has 0.817 fΩ m² in r²SCAN. From its start at the searched site the grains slid by 1.4 Å, and neighbours' distances changed by up to 1.1 Å. So the boundary has changed its form, and the added resistance includes that. In r²SCAN and PBEsol and LAK this cell or the clean one lacks the second, refined self-consistent run, so their difference is less sure.", "r²SCAN": 1.06, "PBEsol": 0.928, "LAK": 1.13}, {"member": "Si in place of Al", "note": "The clean boundary has 0.817 fΩ m² in r²SCAN. In r²SCAN and PBEsol and LAK this cell or the clean one lacks the second, refined self-consistent run, so their difference is less sure.", "r²SCAN": 0.132, "PBEsol": 0.129, "LAK": 0.128}, {"member": "Si in place of Ni", "note": "The clean boundary has 0.817 fΩ m² in r²SCAN. In r²SCAN and PBEsol and LAK this cell or the clean one lacks the second, refined self-consistent run, so their difference is less sure.", "r²SCAN": 0.524, "PBEsol": 0.481, "LAK": 0.55}, {"member": "Ti in place of Al", "note": "The clean boundary has 0.817 fΩ m² in r²SCAN. In r²SCAN and PBEsol and LAK this cell or the clean one lacks the second, refined self-consistent run, so their difference is less sure.", "r²SCAN": 0.474, "PBEsol": 0.389, "LAK": 0.551}, {"member": "Ti in place of Ni", "note": "The clean boundary has 0.817 fΩ m² in r²SCAN. From its start at the searched site the grains slid by 0.6 Å, and neighbours' distances changed by up to 0.6 Å. So the boundary has changed its form, and the added resistance includes that. In r²SCAN and PBEsol and LAK this cell or the clean one lacks the second, refined self-consistent run, so their difference is less sure.", "r²SCAN": 0.236, "PBEsol": 0.205, "LAK": 0.239}, {"member": "W in place of Al", "note": "The clean boundary has 0.817 fΩ m² in r²SCAN. In r²SCAN and PBEsol and LAK this cell or the clean one lacks the second, refined self-consistent run, so their difference is less sure.", "r²SCAN": 0.73, "PBEsol": 0.706, "LAK": 0.771}, {"member": "W in place of Ni", "note": "The clean boundary has 0.817 fΩ m² in r²SCAN. From its start at the searched site the grains slid by 1.3 Å, and neighbours' distances changed by up to 1.3 Å. So the boundary has changed its form, and the added resistance includes that. In r²SCAN and PBEsol and LAK this cell or the clean one lacks the second, refined self-consistent run, so their difference is less sure.", "r²SCAN": 0.911, "PBEsol": 0.842, "LAK": 0.961}], "agreement": {"margin": 0.025, "PBEsol against r²SCAN": {"on_each_member's_sign": {"agree": 27, "disagree": 0}, "on_each_pair's_order": {"agree": 315, "disagree": 4, "too_close_to_tell": 32}, "mean_difference": -0.0412, "mean_absolute_difference_as_percent_of_the_mean_size": 9.5, "mean_absolute_difference_in_changes_between_members_as_percent_of_their_mean_size": 13.3}, "LAK against r²SCAN": {"on_each_member's_sign": {"agree": 23, "disagree": 0}, "on_each_pair's_order": {"agree": 234, "disagree": 0, "too_close_to_tell": 19}, "mean_difference": 0.0329, "mean_absolute_difference_as_percent_of_the_mean_size": 6.8, "mean_absolute_difference_in_changes_between_members_as_percent_of_their_mean_size": 8.6}, "LDA against r²SCAN": {"on_each_member's_sign": {"agree": 4, "disagree": 0}, "on_each_pair's_order": {"agree": 5, "disagree": 1}, "mean_difference": -0.0498, "mean_absolute_difference_as_percent_of_the_mean_size": 19.8, "mean_absolute_difference_in_changes_between_members_as_percent_of_their_mean_size": 66.5}}}]}